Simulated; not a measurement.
{"formula": "YGe3", "space_group": "Cmcm", "property": "relaxed structure and formation energy", "method": {"name": "r²SCAN", "program": "dft", "known_error": "On alloys and other crystals with few anions or none in our tests, it missed measured formation enthalpies by 0.05 eV per atom and volumes by 1.5% on average."}, "notes": ["A learned potential took the relaxation's first steps, and DFT finished it. No distortion of lower symmetry was looked for, except any that an order of spins or orbitals brings, so the crystal may be unstable against one.", "The hull is built from a list of measured and predicted phases of these elements, in the same method. Most of those were relaxed by a learned potential and then loosely by DFT, which in a few left the potential's cell as it was.", "In our tests the cohesive energies of 22 transition metals missed by 0.4 eV per atom on average, and a compound carries its elements' errors in proportion.", "The states at the Fermi level are averaged over about 0.1 eV.", "A label such as Ge1 counts that element's sites, in the structure's order.", "The formation energy is relative to hcp Y (ferromagnetic in r²SCAN, unlike the real metal; the moments lower it by about 40 meV per atom) and diamond Ge."], "values": {"formation_energy_eV_per_atom": -0.473, "energy_above_hull_meV_per_atom": 43, "cohesive_energy_eV_per_atom": 4.41, "band_gap_eV": 0.0, "states_at_fermi_level_per_eV_per_atom": 0.3, "unenhanced_sommerfeld_coefficient_mJ_per_K2_per_mol_of_atoms": 0.7, "density_g_per_cm3": 6.16, "volume_Å3_per_atom": 20.68, "magnetic_order": "none", "dimensions_of_bonding": 3, "is_polar": false, "nearest_neighbours_Å": {"Ge–Ge": 2.47, "Y–Ge": 2.97}, "neighbours": {"Y": "10 Ge at 2.97 to 3.26 Å", "Ge1": "2 Ge at 2.52 Å (102° apart) and 6 Y (4 at 2.97 and 2 at 3.26 Å)", "Ge2": "5 Ge (1 at 2.47 and 4 at 2.80 Å) and 2 Y at 3.02 Å", "Ge3": "5 Ge (1 at 2.47 and 4 at 2.80 Å) and 2 Y at 3.01 Å"}, "shortest_distances_of_other_pairs_Å": {"Y–Y": 3.9}, "lowest_mixture_of_other_formulas": [{"formula": "Y3Ge5", "space_group": "Fdd2", "share_of_atoms": 0.667, "formation_energy_eV_per_atom": -0.774, "structure_is_from": "the Materials Project"}, {"formula": "Ge", "share_of_atoms": 0.333}], "energy_above_that_mixture_meV_per_atom": 43}, "structure": {"cell": {"a": 4.022, "b": 21.1, "c": 3.899}, "sites": [["Y", "4c", 0, 0.0839, 0.25], ["Ge", "4c", 0, 0.4623, 0.25], ["Ge", "4c", 0, 0.6905, 0.25], ["Ge", "4c", 0, 0.8075, 0.25]], "relaxed_in": "r²SCAN", "before_relaxation": {"source": "a calculated one from the Materials Project", "space_group": "Cmcm", "cell": {"a": 4.024, "b": 21.073, "c": 3.895}, "sites": [["Y", "4c", 0, 0.0839, 0.25], ["Ge", "4c", 0, 0.4622, 0.25], ["Ge", "4c", 0, 0.6904, 0.25], ["Ge", "4c", 0, 0.8075, 0.25]]}}, "notes_on_the_results": {"notes": ["Learned potentials relaxed some other structures of this formula and put them higher, and DFT didn't calculate them. The nearest are in space groups Pm-3m and P6_3/mmc, and are estimated to lie about 130 and 150 meV per atom higher.", "The relaxed crystal is itself among the listed phases, one from the Materials Project, and the Materials Project or the COD lists a sample in its space group.", "No moments survive from a start with parallel spins."]}, "run_times": {"relaxation_and_ground_state": ["r²SCAN single point, 4 runs (8 atoms): from 7 s (243 k-points, light settings) to 52 s (60 k-points, spin-polarised) on 4 vCPUs (Intel Xeon), summing to 2.2 min.", "r²SCAN relaxation (8 atoms, 270 k-points, 4 steps): 21 s on 16 vCPUs (AMD EPYC).", "r²SCAN single point with band energies (8 atoms, 288 k-points, bands at 239 k-points): 16 s on 16 vCPUs (AMD EPYC).", "Together these used 19 vCPU-minutes."]}}